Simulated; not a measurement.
{"formula": "AgScSe2", "space_group": "P2_12_12_1", "property": "Bader charges", "method": {"name": "r²SCAN, with Bader's analysis of the density", "program": "our DFT code", "known_error": "In our tests on over 100 crystals, our DFT code's and VASP's mean charges of an element differed by 0.01 e in the median, and by about 0.3 e at most, in perchlorates, where our DFT code's match a calculation with all the electrons."}, "notes": ["A Bader charge is not an oxidation state: in a salt it's usually smaller, and in an alloy it also counts how the atoms share the space.", "Our own script averages the atoms' charges, and gives any maximum of the density on a bond between two like atoms of a non-metal or metalloid to those atoms.", "The remaining notes are on the crystal's structure and ground state.", "A real form can lie above another if it is made at high pressure or temperature. DFT can also misrank two forms, as r²SCAN puts rutile above anatase, and hcp Co above bcc.", "r²SCAN puts Cu's and Ag's filled d levels too high, so such a compound's gap is typically 0.6 to 1.1 eV too narrow, and can close."], "caution": "The crystal's structure or ground state is in some doubt; see the notes after the results.", "structure": {"cell": {"a": 3.988, "b": 6.775, "c": 13.224}, "sites": [["Ag", "4a", 0.0245, 0.2133, 0.3811], ["Sc", "4a", 0.2254, 0.7196, 0.3698], ["Se", "4a", 0.224, 0.5765, 0.7252], ["Se", "4a", 0.2303, 0.9709, 0.531]], "relaxed_in": "r²SCAN", "starting_structure": "a calculated one from the Materials Project"}, "values": {"mean_charges_e": {"Ag": 0.36, "Sc": 1.81, "Se": -1.08}, "mean_basin_volumes_Å3": {"Ag": 20.6, "Sc": 10.9, "Se": 28.9}}, "ground_state": {"method": "r²SCAN", "program": "our DFT code", "energy_above_hull_meV_per_atom": 18, "magnetic_order": "none"}, "notes_on_the_results": {"notes": ["The remaining notes are on the crystal's structure and ground state.", "Another structure of this formula, one from the Materials Project in space group P-3m1, lies 18 meV per atom below the crystal."]}, "run_times": {"this_property": ["Our DFT code, r²SCAN single point with Bader charges (16 atoms, 112 k-points): 49 s on 4 vCPUs (AMD EPYC)."]}}